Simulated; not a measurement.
{"material": "amorphous Ge₄₄Te₄₅Se₁₁", "nominal_atomic_percent": {"Ge": 44.0, "Se": 11.0, "Te": 45.0}, "how_its_cells_were_made": "A learned potential (a NEP) cooled 6 melts of about 100 atoms (starting temperature 1200 K) at 0.7 to 2.1 K/ps, under 0.3 GPa, and another, PET-MAD, annealed them. VASP, in r²SCAN+rVV10 without spin, then relaxed each glass's atoms and volume at 0 K. The melts were cooled under a load, which was chosen to bring six trial glasses near their measured densities. So fast a quench leaves more disorder than a real glass has, and the composition may really crystallise or unmix.", "cell": "Number 6 of 6. One cell's values scatter about the glass's.", "atoms_in_the_cell": {"Ge": 44, "Se": 11, "Te": 45}, "structure": {"method": "A learned potential's quench, last relaxed in r²SCAN+rVV10 by our DFT code.", "cubic_cell_side_angstrom": 14.526, "positions_angstrom": {"Ge": [[11.73, 11.99, 14.24], [9.53, 13.64, 3.4], [0.82, 6.58, 2.51], [4.5, 11.32, 14.43], [1.47, 10.52, 9.69], [3.62, 4.47, 1.66], [0.83, 11.18, 1.42], [8.94, 1.48, 11.95], [5.77, 1.61, 10.2], [2.31, 1.78, 4.2], [12.09, 8.74, 11.26], [10.94, 1.47, 0.54], [11.81, 3.86, 8.17], [0.87, 9.55, 5.87], [12.32, 5.85, 0.07], [12.16, 7.56, 6.57], [6.19, 2.64, 14.15], [14.14, 5.37, 9.77], [13.08, 12.07, 12.16], [14.44, 1.76, 9.03], [3.65, 13.53, 2.07], [5.89, 5.4, 4.51], [11.84, 7.67, 3.15], [8.23, 2.96, 2.55], [7.62, 8.01, 6.53], [11.95, 12.76, 3.59], [8.53, 4.34, 6.93], [3.88, 8.07, 1.52], [13.16, 2.17, 14.01], [5.95, 11.61, 6.88], [9.54, 8.99, 1.21], [13.96, 12.65, 9.11], [4.57, 1.28, 2.73], [4.05, 8.81, 7.75], [13.9, 14.31, 3.12], [7.06, 5.5, 10.44], [6.14, 8.48, 12.72], [5.56, 11.95, 10.61], [11.0, 9.42, 5.12], [3.09, 3.61, 10.41], [5.66, 0.93, 6.82], [1.04, 7.09, 8.64], [8.34, 11.7, 6.08], [10.74, 0.54, 8.13]], "Se": [[1.07, 4.35, 11.41], [12.56, 11.25, 5.4], [3.26, 9.35, 14.02], [10.58, 2.64, 6.54], [9.4, 13.86, 6.0], [6.57, 0.8, 12.43], [5.13, 11.61, 2.17], [2.42, 6.2, 0.47], [14.14, 3.94, 7.57], [3.04, 13.18, 14.28], [12.64, 11.16, 1.85]], "Te": [[6.13, 5.17, 1.78], [2.76, 4.42, 4.12], [6.92, 2.88, 5.1], [1.49, 12.78, 3.62], [2.23, 7.23, 6.26], [3.17, 1.05, 10.74], [10.11, 6.28, 1.56], [6.69, 13.78, 9.07], [5.66, 9.32, 5.32], [2.7, 11.15, 7.23], [8.4, 7.2, 11.82], [6.95, 8.74, 0.8], [9.24, 3.29, 14.03], [13.1, 5.95, 4.75], [10.7, 6.25, 8.37], [8.6, 6.34, 4.77], [10.34, 9.86, 13.29], [3.42, 4.07, 7.83], [8.6, 3.46, 9.91], [2.93, 1.44, 6.9], [10.65, 1.68, 3.17], [13.52, 7.98, 1.02], [12.05, 2.34, 10.27], [6.73, 11.25, 12.92], [1.83, 9.19, 3.12], [2.88, 8.14, 10.21], [14.5, 14.11, 11.48], [13.73, 9.02, 8.28], [3.04, 12.26, 11.06], [14.35, 9.8, 12.33], [5.4, 13.51, 5.04], [4.96, 4.87, 11.87], [6.16, 6.26, 7.98], [9.43, 9.69, 7.58], [14.18, 2.1, 4.27], [12.33, 6.03, 12.03], [6.17, 9.8, 9.33], [13.46, 3.97, 1.49], [9.74, 13.64, 0.06], [14.24, 14.47, 0.53], [13.28, 14.5, 7.23], [11.49, 11.99, 10.08], [8.98, 10.53, 3.71], [6.97, 0.74, 1.49], [3.34, 2.24, 0.41]]}}, "density": {"method": "The volume that VASP's r²SCAN+rVV10 gave after the learned potential's quench.", "known_error": "It was about 4% under the measured density in 32 chalcogenide glasses and films.", "g_per_cm3": 5.31}, "thermal_conductivity": {"method": "Calculated by the harmonic theory of Allen and Feldman, in r²SCAN+rVV10 without spin, by our plane-wave PAW DFT code. That relaxed the cell's atoms again at its volume, to 0.003 eV/Å, and found its force constants by perturbation theory, at 300 eV and Γ. They were interpolated to 4×4×4 wavevectors. The long-ranged forces of the Born charges are left out in this cell, where the filled and empty levels at that k-point, which may be a defect's, lie within 0.5 eV, and the levels there are smeared by 0.05 eV. A mode's diffusivity sums its couplings to the others by the heat flux, and we gave that sum's delta function a Gaussian's standard deviation of 0.33 meV, which is four spacings of the lower half of the modes. The modes have Bose–Einstein statistics, and the structure is frozen at every temperature. Anharmonicity, the long free paths of sound waves, any electrons' heat and a film's interfaces are left out.", "known_error": "It usually reads low, and it failed its check on changes. For about 35 chalcogenide glasses and films at room temperature, it gave a median of about 0.75 of the measured value, and 0.6 to 1.15 for eight in ten. Most bulk selenides read about 0.7, as did Ge₂Sb₂Te₅, the best-measured film, while one laboratory's films and two Te-rich glasses mostly read high. It followed the changes among bulk Ge–Ga–Se glasses, but among like tellurides it did worse than assuming none. Other temperatures are unchecked, and many such glasses soften or crystallise below 600 K.", "at_300_k_w_per_m_k": 0.157, "along_x_y_and_z_at_300_k_w_per_m_k": [0.146, 0.179, 0.146], "by_temperature_w_per_m_k": {"100 K": 0.144, "150 K": 0.152, "200 K": 0.154, "250 K": 0.156, "300 K": 0.157, "400 K": 0.157, "500 K": 0.158, "600 K": 0.158}}, "notes_on_the_results": {"remarks": ["2 of the 6 melts showed Bragg peaks at first, and ended amorphous only when cooled again, faster."]}, "run_times": ["r²SCAN+rVV10 relaxation, perturbation theory and Allen–Feldman sums in our DFT code (100 atoms): 953 s on 16 vCPUs (AMD EPYC)."]}